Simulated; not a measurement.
{"material": "amorphous SiO₂/largely crystalline HfO₂ with an oxide layer of 75% B and 25% La", "family": "dipole layers between amorphous silica and largely crystalline hafnia", "design": {"dopant": "B", "codopant": "La", "share": 25}, "added_cations_1e14_per_cm2": {"B": 5.44, "La": 1.81}, "method": "Learned potentials made this structure. NEP89 quenched the two films, and PET-MAD relaxed them, and then, with every mass set to 25 u, melted the middle of the stack at 5000 K, held it at 3200 K for 4.5 ps, cooled it to 1400 K in 9 ps and then to 100 K, and relaxed it. r²SCAN at 500 eV (PAW, Γ point, dipole correction) then relaxed it for up to 12 steps, towards 0.12 eV/Å. Atoms tagged 0 stayed where the potentials put them, and those tagged 2 moved as one body. The undoped stacks' and crystalline oxides' values were calculated beforehand in the DFT code, with the same PAW files. A threshold shift is the vacuum step of a blank, which is the same stack with a layer of HfO₂, less this stack's.", "check_against_measurements": "This method missed its check: for six elements, differences between mean shifts were 0.32 V off, where 0.25 was allowed and predicting no change gives 0.44. That supports a large change's direction, and not its size. The other quantities are unchecked.", "limits": "There is no silicon channel, gate metal or fixed charge, and the layer was put at the interface by hand. The potentials have no explicit long-range electrostatics. PET-MAD's energies favour large dipoles more than r²SCAN's do, so it probably exaggerates differences between layers. The slab's free faces can set its gap. The melt's height is fixed by an assumed volume for each oxide, which the added thickness mostly repeats.", "note": "This is one small glass. Its step scatters from glass to glass by 0.6 to 1.2 V, depending on the layer, so only the mean of many is a prediction. A state's shares are as the DFT code divides it among the atoms, and another division would give other shares.", "zero_of_the_shifts": "The blank only adds HfO₂ to HfO₂, which should shift nothing, yet its vacuum step lies 0.26 ± 0.05 V from that of the stack with no layer, for an unknown cause. So the zero of these shifts is unsure by about that much, and those from the blank were mostly more negative than the measured ones.", "threshold_shift_of_all_cells_V": {"mean": -0.348, "standard_error": 0.078, "cells": 126, "mean_from_the_stack_with_no_layer": -0.085}, "r2SCAN": {"vacuum_step_hafnia_less_silica_eV": -1.37, "slab_gap_eV": 3.996, "highest_filled_state_shares": {"Si": 0.0, "O": 0.93, "Hf": 0.01, "B": 0.03, "La": 0.03}, "lowest_empty_state_shares": {"Si": 0.0, "O": 0.4, "Hf": 0.6, "B": 0.0, "La": 0.0}, "threshold_shift_V": -0.026, "largest_force_left_eV_per_angstrom": 0.079, "dopants": {"B": {"effective_coordination_number": 2.96, "oxygen_bond_angstrom": 1.369, "share_of_its_oxygens_on_Si": 0.53, "share_of_its_oxygens_on_Hf": 0.35}, "La": {"effective_coordination_number": 4.02, "oxygen_bond_angstrom": 2.313, "share_of_its_oxygens_on_Si": 0.33, "share_of_its_oxygens_on_Hf": 0.56}}, "Si_O_Si_bridges": 39, "oxygens_on_one_Si": 17, "O_O_bonds": 0}, "structure_from_the_learned_potentials": {"cell_angstrom": [10.5, 10.5, 29.0], "elements": "Si O O Si O O O O O O O O O O Si O O O O Si O Si O Si O O O Si O O Si O Si Si O O O O O Si O O Si Si Si Si Si O O O O O O Si Si O O O Si Si Si Si O O O O O O Si Si O O O O Hf O O Hf Hf O O Hf O O O O O Hf Hf O O Hf Hf O O Hf O O O O O Hf O O O Hf Hf Hf O O Hf O O O Hf O O O O O O O O Hf O Hf Hf Hf Hf O O O O O O O O Hf Hf Hf Hf O O O B O O O B O O O O B La B O O B B La O O O", "tags": "10011111001101001000000010101101100110010001010000011001001111001111100122122122222111111222112121112121222112121222112211221121211122121222111111111111111111111111", "positions_angstrom": [[5.917, 5.849, 9.809], [6.033, 1.217, 6.36], [3.886, 8.082, 8.676], [4.066, 6.424, 12.135], [3.078, 2.793, 12.546], [0.128, 6.834, 11.948], [9.799, 0.489, 10.116], [6.931, 4.686, 10.366], [4.447, 2.524, 8.086], [1.002, 2.716, 5.323], [3.193, 0.148, 11.877], [5.28, 9.851, 13.191], [8.086, 0.843, 8.046], [1.29, 7.673, 9.702], [3.244, 1.565, 8.616], [6.092, 9.52, 7.892], [3.799, 8.029, 12.091], [9.304, 9.105, 8.095], [6.905, 5.936, 6.088], [1.547, 9.244, 5.927], [5.449, 5.414, 8.339], [9.769, 4.477, 8.556], [0.288, 3.91, 7.456], [2.596, 6.413, 6.05], [9.318, 0.46, 12.868], [10.462, 9.365, 5.648], [7.801, 9.339, 10.072], [6.982, 0.121, 7.062], [2.732, 5.674, 12.549], [4.578, 5.942, 10.666], [2.14, 1.703, 5.938], [6.82, 1.904, 10.454], [4.187, 4.713, 16.334], [4.805, 9.402, 8.863], [7.857, 9.764, 5.994], [8.892, 3.327, 9.3], [1.384, 7.737, 13.913], [8.753, 5.523, 7.866], [1.642, 5.239, 5.452], [2.532, 1.594, 11.609], [5.622, 3.816, 6.187], [9.032, 7.354, 6.031], [8.516, 5.862, 6.302], [5.418, 0.498, 14.328], [4.952, 2.414, 6.536], [10.368, 0.356, 11.636], [9.152, 8.893, 6.459], [4.192, 6.049, 6.03], [2.104, 0.169, 5.386], [2.278, 7.878, 5.345], [9.487, 4.816, 5.44], [2.789, 2.003, 10.072], [0.63, 9.419, 11.79], [5.515, 5.344, 6.703], [2.284, 7.912, 8.427], [5.115, 9.575, 10.449], [2.138, 6.531, 7.605], [2.01, 1.713, 7.574], [8.75, 10.265, 9.126], [0.29, 8.222, 12.818], [0.05, 6.795, 10.3], [7.478, 3.211, 10.056], [3.814, 0.082, 8.454], [1.738, 9.137, 7.53], [0.09, 5.28, 9.723], [0.934, 1.547, 11.858], [9.055, 7.333, 10.058], [5.315, 6.09, 13.131], [4.368, 9.522, 11.889], [0.465, 4.179, 5.865], [3.65, 2.209, 5.588], [6.7, 7.266, 9.821], [7.34, 10.082, 23.611], [2.092, 3.071, 23.628], [7.67, 8.478, 19.526], [2.092, 10.075, 23.616], [4.535, 6.568, 23.677], [2.111, 8.168, 19.506], [5.964, 3.071, 22.136], [9.779, 3.075, 23.674], [7.339, 3.078, 23.604], [0.719, 10.076, 22.144], [9.781, 6.578, 23.668], [9.382, 2.039, 19.034], [8.967, 5.672, 16.501], [6.421, 1.497, 17.913], [0.804, 3.126, 19.953], [5.051, 2.933, 18.484], [7.674, 5.124, 19.622], [2.092, 6.578, 23.626], [4.535, 3.066, 23.672], [0.721, 3.077, 22.153], [2.355, 4.858, 19.504], [3.484, 6.562, 19.62], [10.104, 4.826, 21.859], [5.294, 10.034, 17.915], [2.128, 8.323, 21.664], [1.461, 10.085, 19.919], [6.158, 10.066, 19.903], [1.158, 9.214, 15.762], [7.376, 8.325, 21.659], [10.381, 6.229, 17.806], [10.102, 8.327, 21.853], [7.989, 10.224, 17.746], [2.131, 4.828, 21.671], [8.634, 8.326, 23.241], [3.384, 1.318, 23.249], [7.747, 1.034, 19.516], [0.978, 6.456, 20.051], [7.378, 4.833, 21.655], [2.268, 1.428, 19.453], [4.535, 10.068, 23.675], [8.743, 6.822, 19.152], [9.781, 10.076, 23.667], [8.631, 1.326, 23.238], [7.375, 1.326, 21.652], [9.468, 4.375, 19.021], [6.258, 6.649, 20.035], [10.103, 1.329, 21.854], [4.848, 1.319, 21.853], [4.042, 1.057, 18.515], [4.824, 6.21, 16.293], [4.853, 4.822, 21.862], [3.384, 8.318, 23.25], [8.869, 9.96, 20.049], [4.996, 6.765, 18.256], [8.631, 4.826, 23.241], [7.552, 1.03, 16.087], [5.965, 10.072, 22.142], [8.259, 2.821, 16.278], [6.467, 3.134, 19.953], [6.548, 5.051, 18.022], [2.128, 1.33, 21.664], [4.851, 8.32, 21.859], [1.352, 1.47, 17.799], [7.341, 6.577, 23.62], [2.992, 4.408, 15.352], [0.722, 6.576, 22.15], [5.97, 6.572, 22.147], [3.387, 4.819, 23.255], [7.412, 4.557, 16.138], [6.341, 8.225, 17.943], [5.331, 3.519, 16.399], [0.892, 6.775, 15.945], [4.174, 2.736, 13.39], [3.896, 4.678, 17.99], [1.295, 4.899, 17.871], [3.46, 3.12, 19.829], [9.28, 10.089, 13.942], [4.246, 1.599, 14.159], [9.503, 8.734, 13.679], [5.098, 3.712, 13.36], [6.841, 1.219, 14.259], [10.067, 3.172, 19.273], [0.012, 10.249, 17.417], [1.139, 7.977, 15.326], [0.626, 8.114, 18.197], [9.096, 0.011, 15.221], [5.788, 4.885, 13.576], [7.86, 7.972, 9.991], [1.371, 5.209, 14.13], [6.945, 4.859, 14.268], [3.802, 8.662, 18.278], [5.492, 10.412, 15.896]]}, "structure_after_r2SCAN": {"cell_angstrom": [10.5, 10.5, 29.0], "elements": "Si O O Si O O O O O O O O O O Si O O O O Si O Si O Si O O O Si O O Si O Si Si O O O O O Si O O Si Si Si Si Si O O O O O O Si Si O O O Si Si Si Si O O O O O O Si Si O O O O Hf O O Hf Hf O O Hf O O O O O Hf Hf O O Hf Hf O O Hf O O O O O Hf O O O Hf Hf Hf O O Hf O O O Hf O O O O O O O O Hf O Hf Hf Hf Hf O O O O O O O O Hf Hf Hf Hf O O O B O O O B O O O O B La B O O B B La O O O", "tags": "10011111001101001000000010101101100110010001010000011001001111001111100122122122222111111222112121112121222112121222112211221121211122121222111111111111111111111111", "positions_angstrom": [[5.957, 5.844, 9.796], [6.033, 1.217, 6.36], [3.886, 8.082, 8.676], [4.196, 6.435, 12.16], [3.2, 2.764, 12.564], [0.23, 6.793, 11.96], [9.861, 0.47, 10.091], [6.931, 4.648, 10.354], [4.447, 2.524, 8.086], [1.002, 2.716, 5.323], [3.296, 0.133, 11.906], [5.474, 9.907, 13.14], [8.086, 0.843, 8.046], [1.307, 7.657, 9.702], [3.244, 1.565, 8.616], [6.092, 9.52, 7.892], [3.954, 8.042, 12.16], [9.304, 9.105, 8.095], [6.905, 5.936, 6.088], [1.547, 9.244, 5.927], [5.449, 5.414, 8.339], [9.769, 4.477, 8.556], [0.288, 3.91, 7.456], [2.596, 6.413, 6.05], [9.426, 0.391, 12.834], [10.462, 9.365, 5.648], [7.838, 9.334, 10.083], [6.982, 0.121, 7.062], [2.87, 5.679, 12.581], [4.635, 5.976, 10.666], [2.14, 1.703, 5.938], [6.955, 1.867, 10.585], [4.528, 4.704, 16.253], [4.805, 9.402, 8.863], [7.857, 9.764, 5.994], [8.9, 3.313, 9.283], [1.582, 7.764, 13.851], [8.753, 5.523, 7.866], [1.642, 5.239, 5.452], [2.633, 1.572, 11.63], [5.622, 3.816, 6.187], [9.032, 7.354, 6.031], [8.516, 5.862, 6.302], [5.652, 0.542, 14.278], [4.952, 2.414, 6.536], [10.464, 0.314, 11.594], [9.152, 8.893, 6.459], [4.192, 6.049, 6.03], [2.104, 0.169, 5.386], [2.278, 7.878, 5.345], [9.487, 4.816, 5.44], [2.843, 1.992, 10.088], [0.725, 9.377, 11.739], [5.515, 5.344, 6.703], [2.284, 7.912, 8.427], [5.168, 9.571, 10.431], [2.138, 6.531, 7.605], [2.01, 1.713, 7.574], [8.765, 10.27, 9.127], [0.437, 8.188, 12.794], [0.088, 6.771, 10.322], [7.524, 3.186, 10.105], [3.814, 0.082, 8.454], [1.738, 9.137, 7.53], [0.094, 5.265, 9.724], [1.031, 1.499, 11.847], [9.104, 7.341, 10.12], [5.482, 6.082, 13.103], [4.492, 9.533, 11.903], [0.465, 4.179, 5.865], [3.65, 2.209, 5.588], [6.766, 7.244, 9.787], [7.764, 10.085, 23.534], [2.516, 3.074, 23.552], [8.043, 8.487, 19.437], [2.516, 10.078, 23.54], [4.96, 6.571, 23.601], [2.495, 8.179, 19.425], [6.388, 3.074, 22.06], [10.204, 3.078, 23.598], [7.764, 3.081, 23.528], [1.143, 10.079, 22.068], [10.205, 6.581, 23.592], [9.764, 2.033, 18.93], [9.286, 5.673, 16.427], [6.789, 1.532, 17.847], [1.182, 3.127, 19.868], [5.423, 2.957, 18.418], [8.037, 5.109, 19.541], [2.516, 6.581, 23.55], [4.96, 3.069, 23.596], [1.146, 3.08, 22.077], [2.711, 4.863, 19.416], [3.861, 6.552, 19.546], [10.529, 4.828, 21.782], [5.68, 10.034, 17.846], [2.552, 8.326, 21.588], [1.859, 10.09, 19.847], [6.547, 10.068, 19.846], [1.466, 9.272, 15.691], [7.8, 8.328, 21.583], [10.72, 6.257, 17.743], [10.527, 8.33, 21.776], [8.252, 10.219, 17.684], [2.555, 4.831, 21.595], [9.058, 8.329, 23.165], [3.808, 1.321, 23.173], [8.121, 1.043, 19.44], [1.362, 6.461, 19.973], [7.802, 4.836, 21.579], [2.669, 1.424, 19.369], [4.959, 10.071, 23.598], [9.101, 6.821, 19.07], [10.205, 10.079, 23.591], [9.055, 1.329, 23.162], [7.799, 1.329, 21.576], [9.834, 4.369, 18.961], [6.638, 6.639, 19.955], [10.528, 1.332, 21.778], [5.272, 1.322, 21.777], [4.439, 1.06, 18.463], [5.241, 6.17, 16.216], [5.278, 4.825, 21.786], [3.808, 8.321, 23.174], [9.275, 9.962, 19.913], [5.363, 6.754, 18.189], [9.056, 4.828, 23.165], [7.823, 1.089, 15.992], [6.39, 10.075, 22.066], [8.566, 2.879, 16.128], [6.858, 3.141, 19.886], [6.883, 5.009, 17.962], [2.552, 1.334, 21.588], [5.276, 8.322, 21.783], [1.737, 1.479, 17.732], [7.765, 6.58, 23.544], [3.321, 4.436, 15.279], [1.146, 6.579, 22.074], [6.394, 6.575, 22.071], [3.811, 4.822, 23.178], [7.693, 4.607, 16.036], [6.699, 8.208, 17.871], [5.657, 3.495, 16.318], [1.184, 6.842, 15.906], [4.349, 2.746, 13.349], [4.229, 4.679, 17.9], [1.634, 4.932, 17.787], [3.842, 3.134, 19.756], [9.46, 10.048, 13.926], [4.477, 1.642, 14.154], [9.676, 8.69, 13.699], [5.28, 3.71, 13.217], [7.079, 1.262, 14.185], [10.447, 3.17, 19.188], [0.337, 10.285, 17.386], [1.414, 8.038, 15.255], [0.99, 8.141, 18.145], [9.347, 0.011, 15.202], [5.984, 4.866, 13.488], [7.908, 7.966, 9.998], [1.55, 5.188, 14.192], [7.164, 4.829, 14.157], [4.183, 8.663, 18.218], [5.779, 10.449, 15.837]]}, "run_times": ["melt and quench of 2 cells with the learned potential PET-MAD, 64 runs (164 atoms): 2,804 to 8,060 s each on 4 vCPUs (AMD EPYC, Intel Xeon).", "r²SCAN relaxation, 128 runs (164 atoms): 140 to 1,223 s each on 16 vCPUs (AMD EPYC, Intel Xeon).", "HSE06 single point, 4 runs (164 atoms): 433 to 554 s each on 16 vCPUs (AMD EPYC)."]}